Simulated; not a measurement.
{"material": "Ir(001) on Hf-ended SrHfO₃(010) (orthorhombic perovskite structure)", "family": "metal films on oxides and halides", "design": {"metal": "Ir(001)", "substrate": "SrHfO3(010):Hf"}, "interface": "Ir(001) on Hf-ended SrHfO₃(010) (orthorhombic perovskite structure)", "metal_structure": "fcc", "model": "A clean film on a clean face, at 0 K. It is strained to a common cell with at least six of its atoms to a layer, and never to a smaller one or a multiple of that, even where the two lattices match, so it usually meets the face at many different sites. The work of adhesion is the work to part them, or twice the metal's surface energy if that is less. The contact angle follows from it by the Young–Dupré equation.", "method": "r²SCAN+rVV10 with PAW at 450 eV, in the DFT code. The learned potential PET-MAD searched for the face's reconstruction and the film's placing, and DFT relaxed the lowest that it found, with the ceramic's lower half held and the film's outer layers rigid. There is no dipole correction. Each material's crystal and surface energy, and an insulator's band edges, were calculated once beforehand, and aren't among this design's timed runs.", "check_against_measurements": {"summary": "The work of adhesion was compared with published wetting, mostly read at second hand (Harding 1970, Ogino 1973, Li 1992, Gladkikh 2015, and others). Nearly all is of liquid drops, whose works were divided by 0.78, the median ratio of the liquids' measured tensions to the calculated surface energies. On 46 pairs, changes were 0.73 J/m² off, against 0.84 for predicting none, but changes of substrate alone were no better than predicting none, and Fe, Co and Ni on silica came out about 1 J/m² too low. So the least change is supported only for a change of metal. A single contact angle, fitted to all pairs, does better, at 0.60. Pairs that reacted in the laboratory were left out, though some are allowed here, such as Ti on MgO. The angle was not scored, and the height and the barrier are unchecked. Three pairs that were found later, on Y₂O₃ and BaTiO₃, were missed by 0.4 to 0.6 J/m², and leave those figures nearly as they are. Only 16 of the listed crystals were compared, so the rest are unchecked, as are films of Sb, Bi and compounds.", "properties": {"work of adhesion": {"bar": "missed, with an error in a change of 0.73 J/m² where at most 0.45 was allowed, and 73% of signs right where 80% were needed", "least_change_taken_as_resolved": "0.8 J/m²"}}, "failed": {"a work of adhesion's change between two substrates": "an error in a change of 0.68 J/m², against a bar of 0.45 and 0.60 for predicting no change"}}, "warnings": ["This face's ending names its highest atoms, or an ionic crystal's highest cation, which needn't make up its whole outer plane."], "work_of_adhesion_J_per_m2": 1.83, "work_to_part_J_per_m2": 1.83, "work_to_part_before_sides_relax_J_per_m2": 2.68, "work_to_part_by_PET_MAD_J_per_m2": 0.95, "given_back_as_sides_relax_J_per_m2": {"film": 0.18, "ceramic": 0.68}, "contact_angle_degrees": 119, "metal_surface_energy_J_per_m2": 3.55, "ceramic_surface_energy_mean_of_both_faces_J_per_m2": 1.52, "first_layer_above_highest_ceramic_atom_angstrom": 2.06, "first_layer_to_nearest_ceramic_atom": {"Ir–Sr": {"least_angstrom": 4.48, "mean_angstrom": 4.76, "film_atoms": 9, "film_atoms_near_the_least": 7, "near_means_within_angstrom": 0.35}, "Ir–O": {"least_angstrom": 2.11, "mean_angstrom": 2.68, "film_atoms": 9, "film_atoms_near_the_least": 4, "near_means_within_angstrom": 0.35}, "Ir–Hf": {"least_angstrom": 2.71, "mean_angstrom": 3.03, "film_atoms": 9, "film_atoms_near_the_least": 6, "near_means_within_angstrom": 0.35}}, "in_the_top_angstrom_of_a_cell_of_the_bare_face": "4 O and 2 Hf", "area_angstrom2": 66.5, "film_principal_strains": [0.0051, 0.0004], "angle_as_laid_between_film_shortest_in_plane_bond_and_face_shortest_repeat_degrees": 44.9, "k_mesh": [3, 3, 1], "electron_barrier_with_HSE06_edges_eV": 3.08, "ceramic_HSE06_gap_on_its_mesh_eV": 5.88, "barrier_range_over_the_middle_atoms_eV": 0.49, "barrier_definition": "The bulk's HSE06 conduction edge, lined up on the electrostatic potential at the slab's middle atoms, less the slab's r²SCAN+rVV10 Fermi level. The range is the span of those atoms' line-ups. That span is between single sites of a thin, relaxed slab, and isn't the mean's error. In 173 test designs the innermost atoms alone moved the mean by at most about 0.25 eV.", "bulk_HSE06_and_r2SCAN_edges_seconds_on_16_CPUs": 79, "crystals": ["SrHfO₃ is indexed in Pnma, with a = 5.781 Å, b = 8.139 Å, c = 5.754 Å, as DFT relaxed it. It started from the Materials Project's entry mp-3378, which PET-MAD relaxed first."], "structure_relaxed_by_PET_MAD": {"cell_angstrom": [[5.754, 5.781, 0.0], [-5.754, 5.781, 0.0], [0.0, 0.0, 25.296]], "elements": ["Sr", "Sr", "Sr", "Sr", "O", "O", "O", "O", "O", "O", "O", "O", "Hf", "Hf", "Hf", "Hf", "O", "O", "O", "O", "Sr", "Sr", "Sr", "Sr", "O", "O", "O", "O", "O", "O", "O", "O", "Hf", "Hf", "Hf", "Hf", "O", "O", "O", "O", "Ir", "Ir", "Ir", "Ir", "Ir", "Ir", "Ir", "Ir", "Ir", "Ir", "Ir", "Ir", "Ir", "Ir", "Ir", "Ir", "Ir", "Ir", "Ir", "Ir", "Ir", "Ir", "Ir", "Ir", "Ir", "Ir", "Ir", "Ir", "Ir", "Ir", "Ir", "Ir", "Ir", "Ir", "Ir", "Ir"], "positions_angstrom": [[-0.099, 5.559, 5.641], [-0.099, 11.34, 5.641], [-2.777, 8.449, 5.642], [2.976, 8.449, 5.642], [-0.382, 8.822, 5.5], [-0.382, 3.041, 5.5], [-2.494, 5.931, 5.5], [3.26, 5.931, 5.5], [1.665, 4.096, 7.228], [1.665, 9.878, 7.228], [-4.542, 6.987, 7.228], [1.212, 6.987, 7.228], [-2.884, 5.756, 7.483], [2.87, 5.756, 7.483], [0.007, 2.865, 7.483], [0.007, 8.646, 7.483], [-1.251, 10.305, 7.822], [-1.251, 4.524, 7.822], [-1.626, 7.414, 7.822], [4.128, 7.414, 7.822], [2.828, 3.035, 9.631], [-2.809, 2.982, 9.544], [-0.048, 5.857, 9.596], [0.036, 0.016, 9.6], [2.438, 5.763, 9.593], [-3.156, 5.435, 9.583], [0.276, 3.235, 9.596], [0.476, 8.592, 9.592], [-1.532, 7.27, 11.038], [-1.48, 1.558, 11.098], [4.383, 4.404, 11.046], [-1.333, 4.444, 11.795], [0.039, 2.841, 11.593], [-0.111, 8.667, 11.553], [-2.908, 5.888, 11.576], [2.965, 5.829, 11.564], [1.382, 1.406, 11.187], [1.19, 6.96, 11.96], [1.794, 4.128, 11.995], [-4.41, 4.343, 11.974], [4.498, 10.23, 13.923], [6.414, 8.217, 14.24], [2.606, 12.198, 14.247], [2.682, 8.254, 14.137], [4.508, 6.366, 14.11], [0.736, 10.251, 13.975], [6.457, 12.252, 13.969], [8.298, 10.101, 13.948], [4.495, 14.072, 14.141], [4.591, 12.122, 15.924], [6.425, 10.259, 15.896], [8.359, 8.328, 16.029], [2.634, 10.207, 15.957], [4.512, 8.311, 15.992], [6.429, 6.296, 16.003], [0.697, 8.313, 15.941], [2.588, 6.328, 15.949], [4.507, 4.439, 15.883], [4.524, 10.215, 17.879], [6.442, 8.288, 17.879], [2.606, 12.142, 17.879], [2.606, 8.288, 17.879], [4.524, 6.361, 17.879], [0.688, 10.215, 17.879], [6.442, 12.142, 17.879], [8.36, 10.215, 17.879], [4.524, 14.069, 17.879], [4.524, 12.142, 19.796], [6.442, 10.215, 19.796], [8.36, 8.288, 19.796], [2.606, 10.215, 19.796], [4.524, 8.288, 19.796], [6.442, 6.361, 19.796], [0.688, 8.288, 19.796], [2.606, 6.361, 19.796], [4.524, 4.434, 19.796]]}, "structure_relaxed_by_DFT": {"cell_angstrom": [[5.754, 5.781, 0.0], [-5.754, 5.781, 0.0], [0.0, 0.0, 25.296]], "elements": ["Sr", "Sr", "Sr", "Sr", "O", "O", "O", "O", "O", "O", "O", "O", "Hf", "Hf", "Hf", "Hf", "O", "O", "O", "O", "Sr", "Sr", "Sr", "Sr", "O", "O", "O", "O", "O", "O", "O", "O", "Hf", "Hf", "Hf", "Hf", "O", "O", "O", "O", "Ir", "Ir", "Ir", "Ir", "Ir", "Ir", "Ir", "Ir", "Ir", "Ir", "Ir", "Ir", "Ir", "Ir", "Ir", "Ir", "Ir", "Ir", "Ir", "Ir", "Ir", "Ir", "Ir", "Ir", "Ir", "Ir", "Ir", "Ir", "Ir", "Ir", "Ir", "Ir", "Ir", "Ir", "Ir", "Ir"], "positions_angstrom": [[-0.099, 5.559, 5.641], [-0.099, 11.34, 5.641], [-2.777, 8.449, 5.642], [2.976, 8.449, 5.642], [-0.382, 8.822, 5.5], [-0.382, 3.041, 5.5], [-2.494, 5.931, 5.5], [3.26, 5.931, 5.5], [1.665, 4.096, 7.228], [1.665, 9.878, 7.228], [-4.542, 6.987, 7.228], [1.212, 6.987, 7.228], [-2.884, 5.756, 7.483], [2.87, 5.756, 7.483], [0.007, 2.865, 7.483], [0.007, 8.646, 7.483], [-1.251, 10.305, 7.822], [-1.251, 4.524, 7.822], [-1.626, 7.414, 7.822], [4.128, 7.414, 7.822], [2.823, 3.034, 9.604], [-2.798, 2.98, 9.544], [-0.055, 5.85, 9.571], [0.051, 0.003, 9.589], [2.422, 5.786, 9.586], [-3.153, 5.422, 9.58], [0.274, 3.262, 9.585], [0.494, 8.597, 9.588], [-1.521, 7.26, 11.013], [-1.452, 1.55, 11.087], [4.372, 4.397, 11.019], [-1.342, 4.438, 11.777], [0.064, 2.854, 11.571], [-0.127, 8.662, 11.526], [-2.913, 5.889, 11.561], [2.982, 5.834, 11.53], [1.403, 1.425, 11.147], [1.236, 7.013, 11.991], [1.77, 4.17, 11.956], [-4.419, 4.342, 11.946], [4.482, 10.24, 13.92], [6.398, 8.248, 14.204], [2.58, 12.201, 14.207], [2.635, 8.284, 14.094], [4.491, 6.378, 14.075], [0.703, 10.274, 13.954], [6.412, 12.238, 13.956], [8.291, 10.166, 13.953], [4.483, 14.089, 14.106], [4.555, 12.139, 15.875], [6.4, 10.266, 15.86], [8.338, 8.346, 15.958], [2.603, 10.221, 15.9], [4.479, 8.327, 15.92], [6.404, 6.312, 15.942], [0.669, 8.324, 15.888], [2.566, 6.347, 15.885], [4.483, 4.451, 15.843], [4.496, 10.231, 17.829], [6.414, 8.304, 17.829], [2.578, 12.158, 17.829], [2.578, 8.304, 17.829], [4.496, 6.377, 17.829], [0.66, 10.231, 17.829], [6.414, 12.158, 17.829], [8.332, 10.231, 17.829], [4.496, 14.085, 17.829], [4.496, 12.158, 19.746], [6.414, 10.231, 19.746], [8.332, 8.304, 19.746], [2.578, 10.231, 19.746], [4.496, 8.304, 19.746], [6.414, 6.377, 19.746], [0.66, 8.304, 19.746], [2.578, 6.377, 19.746], [4.496, 4.45, 19.746]]}, "run_times": ["search of a film's placings with PET-MAD (76 atoms): 72 s on 16 vCPUs (AMD EPYC).", "r²SCAN+rVV10 relaxation of a slab, 5 runs (36 to 76 atoms): 54 to 367 s each on 16 vCPUs (AMD EPYC, Intel Xeon).", "r²SCAN+rVV10 levels of a slab (76 atoms): 55 s on 16 vCPUs (AMD EPYC)."]}